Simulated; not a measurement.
{"material": "amorphous Ga₀.₉Zr₀.₁O₁.₅₅ on 4H-SiC", "family": "amorphous insulators on GaN and silicon carbide", "design": {"channel": "4H-SiC", "host": "Ga", "guest": "Zr", "share": 0.1, "nitrogen": 0}, "what": "band alignment of amorphous Ga₀.₉Zr₀.₁O₁.₅₅ on 4H-SiC(0001)", "method": "The line-up is the mean of 10 stacks in r²SCAN, and the insulator's edges are the median of 6 vibrating cells in dielectric-dependent PBE0. All were quenched with the learned potential PET-MAD. The channel's edges are HSE06's, with spin–orbit coupling. The code is our DFT code, but for the channel's lattice and spin–orbit shift and the permittivity, which are VASP's. The interfaces are abrupt, with no interlayer. A stack has a gap if r²SCAN gives it over 0.3 eV at its one k-point. The others are averaged in, and the barriers are unsound if they are the majority. The optical permittivity is from r²SCAN in VASP.", "check_against_measurements": {"summary": "Barriers for holes were compared with 18 photoemission values from three groups, mostly of simple oxides on GaN. A change of insulator within one group's values was 0.63 eV off, against 1.03 eV for predicting no change, but among the metal oxides alone it was hardly better than predicting no change. Barriers for electrons failed the same check (1.6 eV off, no better than no change), and oxynitrides, the interface's own dipole and the other properties are unchecked.", "properties": {"barrier for holes": {"bar": "missed, with an error in a change of 0.63 eV, where 0.5 was allowed and predicting no change gives 1.03", "least_change_taken_as_resolved": "0.65 eV"}}, "failed": {"barrier for electrons": "an error in a change of 1.63 eV, against a bar of 0.50 and 1.60 for predicting no change"}}, "known_limit": "Against 12 measured cases on GaN and SiC, ten of this method's conduction edges were within about 0.8 eV, as often high as low. MgO's was about 3 eV too low, and that of an oxide of Al and Ti 1.5 eV too high. So a change in the barrier for electrons between insulators was no better than predicting none.", "caveats": ["By our own rule, a cell is partly crystallised if its cations' strongest Bragg peak is over half a perfect crystal's. Glassy ones have 0.15 to 0.4 of it, and some lie between.", "The hybrid's gaps of these glasses can miss those of real films by about 2 eV either way. Silica's is 9.9 eV against a measured 8.9 (Afanas'ev and Stesmans, 2000), and MgO's barriers on GaN are 2.3 eV for holes and 0.1 for electrons, against a measured 1.2 and 2.8 (Supardan and colleagues, 2019)."], "percent_of_stacks_with_a_gap": 100.0, "channel_gap_ev": 3.137, "values": {"electron_barrier_ev": -0.711, "hole_barrier_ev": 2.499, "insulator_gap_ev": 4.924, "density_g_cm3": 5.057, "optical_permittivity": 3.526}, "standard_errors_of_sampling": {"electron_barrier_ev": 0.09, "hole_barrier_ev": 0.11, "insulator_gap_ev": 0.096, "density_g_cm3": 0.069, "optical_permittivity": 0.045}, "partly_crystallised_but_counted_with_the_rest": {"stacks": "0 of 10", "cells_of_the_glass": "0 of 6"}, "definitions": "The barrier for holes is the channel's valence edge less the insulator's, and that for electrons is the insulator's conduction edge less the channel's. By our own rule, the glass's valence edge passes over one filled level for every 20 anions, which in oxides usually puts it 0.2 to 0.7 eV under the highest, and with nitrogen can put it further. Its conduction edge passes over up to as many empty levels that are spread over fewer than ten atoms.", "run_times": ["r²SCAN and HSE06 on the channel's crystal in our DFT code (8 atoms): 8 s on 16 vCPUs (Intel Xeon).", "melt, quench and vibrations of the glass with PET-MAD, 6 runs (120 atoms): 2,066 to 2,532 s each on 4 vCPUs (AMD EPYC).", "r²SCAN relaxation of the glass in our DFT code, 6 runs (120 atoms): 149 to 357 s each on 16 vCPUs (AMD EPYC, Intel Xeon).", "levels of the glass in our DFT code, once with HSE06 and twice with dielectric-dependent PBE0, 6 runs (120 atoms): 392 to 522 s each on 16 vCPUs (AMD EPYC).", "melt and quench of the insulator on the channel with PET-MAD, 10 runs (292 atoms): 1,098 to 2,072 s each on 16 vCPUs (AMD EPYC).", "r²SCAN relaxation of the stack in our DFT code, 10 runs (388 atoms): 188 to 617 s each on 16 vCPUs (AMD EPYC, Intel Xeon)."]}